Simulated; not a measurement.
{"formula": "CsAgScCl5", "space_group": "C2/c", "property": "spin–orbit splittings at the band edges", "method": {"name": "r²SCAN with spin–orbit coupling", "program": "dft", "known_error": "In our tests on 11 semiconductors with no atom heavier than tellurium, r²SCAN's split-off energies were typically 5% under the measured ones (in Carrier and Wei, arXiv:cond-mat/0403409), while its gaps are usually too narrow, and its spin splittings have had only one test against measurement (Sakano et al., arXiv:1205.3005)."}, "notes": ["The bands, and so the gap, were made self-consistent with spin–orbit coupling, with no atom moved.", "The crystal has an inversion, which with time reversal keeps every level twofold, so no band's spins are split.", "The remaining notes are on the crystal's structure and ground state.", "r²SCAN+rVV10 puts Cu's and Ag's filled d levels too high, so such a compound's gap is typically 1 to 2 eV too narrow, and can close."], "structure": {"cell": {"a": 8.25, "b": 12.062, "c": 9.549, "beta": 105.05}, "sites": [["Cs", "4e", 0, 0.3453, 0.25], ["Ag", "4e", 0, 0.6707, 0.25], ["Sc", "4a", 0, 0, 0], ["Cl", "4e", 0, 0.0612, 0.25], ["Cl", "8f", 0.0921, 0.1892, 0.5801], ["Cl", "8f", 0.2019, 0.4372, 0.9584]], "relaxed_in": "r²SCAN+rVV10", "starting_structure": "a calculated one from the Alexandria database"}, "values": {"r²SCAN_gap_without_the_coupling_eV": 2.97, "r²SCAN_gap_with_the_coupling_eV": 2.95, "valence_top_at": "Γ", "conduction_bottom_at": "Γ", "valence_spin_splitting_meV": 0, "valence_spin_splitting_coefficient_α_eV_Å": 0, "conduction_spin_splitting_meV": 0, "conduction_spin_splitting_coefficient_α_eV_Å": 0}, "ground_state": {"method": "r²SCAN+rVV10", "program": "dft", "energy_above_hull_meV_per_atom": 58, "magnetic_order": "none"}, "notes_on_the_results": {"notes": ["Without the coupling, neither edge is a threefold level that lies clear of the other bands, so no split-off energy is given."]}, "run_times": {"this_property": ["r²SCAN single point (16 atoms, 24 k-points): 10 s on 4 vCPUs (Intel Xeon).", "r²SCAN single point (16 atoms, 100 k-points): 17 s on 16 vCPUs (Intel Xeon).", "r²SCAN single point with band energies (16 atoms, 24 k-points, bands at 55 k-points): 10 s on 16 vCPUs (Intel Xeon).", "r²SCAN single point with band energies (16 atoms, 24 k-points, bands at 5 k-points): 24 s on 4 vCPUs (Intel Xeon).", "r²SCAN+SOC single point with band energies (16 atoms, 24 k-points, with a search for the band edges over many further k-points): 48 s on 16 vCPUs (Intel Xeon).", "Together these used 22 vCPU-minutes."]}}